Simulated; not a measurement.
{"formula": "Mg2CdO3", "space_group": "Cc", "property": "piezoelectric response", "method": {"name": "r²SCAN, from the Berry phases and stresses of strained cells, the Born charges and the vibrations at Γ, at 0 K", "program": "dft", "known_error": "In our tests of r²SCAN on three crystals like wurtzite, d₃₃ was 2 to 20% from the measured one, and a soft crystal's coefficients, or those whose electrons' and atoms' parts largely cancel, can be much further off."}, "notes": ["The coefficients are the independent ones of one domain, in Voigt's notation, with x along a and y in the plane of a and b. e is for a held strain, and d for a free crystal. Both change sign in the inverted crystal.", "The remaining notes are on the crystal's structure and ground state.", "The gap of an oxide of Zn, Cd, In or tetravalent Sn in r²SCAN is often half the real one."], "caution": "The crystal's structure or ground state is in some doubt; see the notes after the results.", "structure": {"cell": {"a": 5.773, "b": 10.069, "c": 5.73, "beta": 108.78}, "sites": [["Mg", "4a", 0, 0.0827, 0], ["Mg", "4a", 0.0006, 0.2448, 0.4994], ["Cd", "4a", 0.0028, 0.4135, 0.0071], ["O", "4a", 0.3568, 0.0992, 0.1043], ["O", "4a", 0.362, 0.2666, 0.6335], ["O", "4a", 0.4041, 0.4187, 0.1359]], "relaxed_in": "r²SCAN", "starting_structure": "a calculated one from the Alexandria database"}, "values": {"largest_longitudinal_e_C_per_m2": 0.93, "largest_longitudinal_d_pC_per_N": 7.4, "largest_shear_d_pC_per_N": 13.2, "size_of_hydrostatic_d_pC_per_N": 0.5, "largest_longitudinal_g_mV_m_per_N": 103, "largest_thickness_coupling_k2_percent": 6.6, "largest_shear_thickness_coupling_k2_percent": 14.2, "largest_clamped_film_e31f_C_per_m2": 0.84, "largest_harvesting_figure_GPa": 11.0, "e_C_per_m2": {"e11": 0.65, "e12": -0.68, "e13": 0.0, "e15": 0.44, "e24": 0.45, "e26": -0.65, "e31": 0.41, "e32": 0.46, "e33": -0.92, "e35": -0.03}, "d_pC_per_N": {"d11": 5.3, "d12": -5.7, "d13": 0.2, "d15": 6.2, "d24": 6.7, "d26": -10.6, "d31": 3.3, "d32": 3.6, "d33": -7.4, "d35": -1.2}, "elastic_constants_GPa": {"C11": 191, "C12": 94.8, "C13": 72.7, "C22": 190, "C23": 76.3, "C33": 196, "C44": 33.8, "C55": 31.4, "C66": 48.1, "C15": 24.1, "C25": -19.7, "C35": 0.5, "C46": -21.2}}, "ground_state": {"method": "r²SCAN", "program": "dft", "energy_above_hull_meV_per_atom": 126, "magnetic_order": "none"}, "notes_on_the_results": {"notes": ["The longitudinal e is largest in size along (x, y, z) = (0.01, 0.00, 1.00), at −0.93 C/m². Of that, +0.48 comes from the electrons with the atoms held, and −1.41 from the atoms' shifts.", "A plate's most nearly longitudinal thickness vibration has a coupling k² of up to 6.6%, with the plate's normal along (x, y, z) = (0.02, 0.00, 1.00). Along it, the static permittivity with the cell held is 6.9, and the stiffness against stretching is 196 GPa. A shear thickness vibration's k² is up to 14.2%, with the normal along b. Its motion is along (x, y, z) = (0.81, 0.00, −0.58), with an e of 0.80 C/m² in size and a stiffness at zero field of 63.3 GPa. The static permittivity along that normal is 6.8.", "In a film that its substrate holds in the plane, the transverse coefficient e₃₁,f, which is the charge on its faces for a stretch in the plane, is up to 0.84 C/m² in size, with the film's normal along (x, y, z) = (0.94, 0.00, 0.34). With that normal, e₃₁,f is −0.84 C/m² for a stretch along (x, y, z) = (0.00, 1.00, 0.00), against −0.74 for one across that. Of the −0.84, +0.41 comes from the electrons with the atoms held, and −1.25 from the atoms' shifts. The harvesting figure e₃₁,f²/ε is up to 11.0 GPa, with the normal along (x, y, z) = (−0.82, 0.00, 0.57), where e₃₁,f is 0.83 C/m² in size and the film's relative permittivity is 7.1.", "In size, the largest longitudinal d is 7.4 pC/N, along (x, y, z) = (0.02, 0.00, 1.00). The largest voltage coefficient g of a plate with electrodes on its faces, which is d over the free crystal's permittivity, both along its normal, is 103 mV m/N, along (x, y, z) = (0.03, 0.00, 1.00). The largest shear coefficient of any cut is 13.2 pC/N in size, with the field along (x, y, z) = (−0.81, 0.00, 0.58), and the shear in the plane normal to the field. The hydrostatic coefficient, which is the polarisation that an equal pressure on all sides gives, is 0.5 pC/N in size.", "The remaining notes are on the crystal's structure and ground state.", "Another structure of this formula, one from OQMD in space group P-3m1, lies 72 meV per atom below the crystal."]}, "run_times": {"this_property": ["r²SCAN DFPT Γ-point phonons, permittivity and Born charges with their ground state (12 atoms, 96 k-points, further k-points of its own for the field's response): 75 s on 16 vCPUs (AMD EPYC).", "r²SCAN single point with Berry-phase polarisation, 9 runs (12 atoms, 5×5×5 k-mesh): 17 to 24 s each on 4 vCPUs (AMD EPYC), summing to 3.0 min.", "Together these used 32 vCPU-minutes."]}}